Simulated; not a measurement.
{"formula": "K3NaHf2S6", "space_group": "C2/m", "property": "electric field gradients and quadrupole couplings", "method": {"name": "r²SCAN", "program": "dft", "known_error": "In our tests on 74 crystals, 83 quadrupole couplings of various elements lay typically 10% from the measured ones, and within 25% four times in five, though small ones can be far off."}, "notes": ["The gradients are for atoms at rest. Vzz is the tensor's principal value of largest size. A coupling is the size of eQVzz/h, for the isotope's tabulated quadrupole moment Q (Stone, IAEA, INDC(NDS)-0833, 2021). A site's number counts its element's sites in the structure's order.", "Spin–orbit coupling is left out, which can move the gradients at and beside Hf. In our tests it moved some heavy elements' by next to nothing, and Bi's in Bi₂Se₃ by over half.", "The remaining notes are on the crystal's structure and ground state.", "The gap in r²SCAN is typically 20 to 30% too narrow, by our tests."], "structure": {"cell": {"a": 6.739, "b": 11.68, "c": 7.591, "beta": 107.24}, "sites": [["K", "2a", 0, 0, 0], ["K", "4g", 0, 0.3443, 0], ["Na", "2d", 0, 0.5, 0.5], ["Hf", "4h", 0, 0.1678, 0.5], ["S", "4i", 0.2006, 0, 0.6936], ["S", "8j", 0.2506, 0.1831, 0.302]], "relaxed_in": "r²SCAN", "starting_structure": "a calculated one from the Open Quantum Materials Database"}, "values": {"sites": {"K1": {"Vzz_1e21_V_per_m2": -3.28, "asymmetry": 0.1, "isotope": "39K", "quadrupole_coupling_size_MHz": 4.78, "highest_NQR_line_MHz": 2.39}, "K2": {"Vzz_1e21_V_per_m2": -2.71, "asymmetry": 0.18, "isotope": "39K", "quadrupole_coupling_size_MHz": 3.95, "highest_NQR_line_MHz": 1.99}, "Na": {"Vzz_1e21_V_per_m2": 0.32, "asymmetry": 0.39, "Vzz_axis": "at 68° to its shortest bond (to S)", "isotope": "23Na", "quadrupole_coupling_size_MHz": 0.809, "highest_NQR_line_MHz": 0.415}, "Hf": {"Vzz_1e21_V_per_m2": 0.63, "asymmetry": 0.22, "isotope": "177Hf", "quadrupole_coupling_size_MHz": 51.1, "highest_NQR_line_MHz": 10.9}, "S1": {"Vzz_1e21_V_per_m2": -1.82, "asymmetry": 0.79, "isotope": "33S", "quadrupole_coupling_size_MHz": 3.06, "highest_NQR_line_MHz": 1.68}, "S2": {"Vzz_1e21_V_per_m2": -1.78, "asymmetry": 0.64, "isotope": "33S", "quadrupole_coupling_size_MHz": 2.98, "highest_NQR_line_MHz": 1.59}}}, "ground_state": {"method": "r²SCAN", "program": "dft", "energy_above_hull_meV_per_atom": 0, "magnetic_order": "none"}, "run_times": {"this_property": ["r²SCAN single point with electric field gradients (12 atoms, 180 k-points): 11 s on 16 vCPUs (Intel Xeon)."]}}